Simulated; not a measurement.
{"formula": "CsGdTe4", "space_group": "P4/nbm", "property": "electric field gradients and quadrupole couplings", "method": {"name": "r²SCAN+rVV10", "program": "dft", "known_error": "In our tests on 74 crystals, none a known magnet or with a U, 83 quadrupole couplings lay typically 10% from the measured ones, but small ones can be far off, and in four salts with nearly degenerate d orbitals Fe's Mössbauer splittings were mostly 1.6 to 3 times too large."}, "notes": ["The gradients are for atoms at rest. Vzz is the tensor's principal value of largest size. A coupling is the size of eQVzz/h, for the isotope's tabulated quadrupole moment Q (Stone, IAEA, INDC(NDS)-0833, 2021).", "Spin–orbit coupling is left out, which can move the gradients at and beside Gd and Te. In our tests it moved some heavy elements' by next to nothing, and Bi's in Bi₂Se₃ by over half.", "The gradient at Gd is less sure than the known error says: in our tests on three metals, Gd's was 0.4 to 1.6 times the measured one.", "The gradients are those of the magnetic state, whose order, uneven filling of the orbitals or slight distortion can give a site a gradient or an asymmetry that the structure's symmetry forbids. Where it makes a site's atoms differ, the largest is given. An NQR line leaves out the hyperfine field of that order, which would split it.", "The remaining notes are on the crystal's structure and ground state.", "r²SCAN+rVV10 can choose the wrong magnetic order, or give one to a crystal that really has none."], "caution": "The crystal's structure or ground state is in some doubt; see the notes after the results.", "values": {"sites": {"Cs": {"Vzz_1e21_V_per_m2": -5.86, "asymmetry": 0.0, "Vzz_axis": "along c", "isotope": "133Cs", "quadrupole_coupling_size_MHz": 0.486, "highest_NQR_line_MHz": 0.104}, "Gd": {"Vzz_1e21_V_per_m2": 3.59, "asymmetry": 0.0, "isotope": "155Gd", "quadrupole_coupling_size_MHz": 110, "highest_NQR_line_MHz": 55.1}, "Te": {"Vzz_1e21_V_per_m2": 72.0, "asymmetry": 0.19}}}, "structure": {"origin_choice": 2, "cell": {"a": 6.879, "c": 9.424}, "sites": [["Cs", "2a", 0.25, 0.25, 0], ["Gd", "2b", 0.25, 0.25, 0.5], ["Te", "8m", 0.1061, 0.8939, 0.3048]], "relaxed_in": "r²SCAN+rVV10", "starting_structure": "a measured one from the Crystallography Open Database"}, "ground_state": {"method": "r²SCAN+rVV10", "program": "dft", "energy_above_hull_meV_per_atom": 0, "magnetic_order": "antiferromagnetic"}, "notes_on_the_results": {"notes": ["The remaining notes are on the crystal's structure and ground state.", "In r²SCAN+rVV10, a gap as narrow as this crystal's is often half the real one, or less."]}, "run_times": {"this_property": ["r²SCAN+rVV10 single point with electric field gradients (24 atoms, 48 k-points, spin-polarised): 1.9 min on 16 vCPUs (AMD EPYC)."]}}